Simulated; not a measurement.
{"formula": "Y3ZrAg2", "space_group": "P4/mmm", "property": "orbital make-up of the electronic states", "method": {"name": "r²SCAN, with Löwdin's projections of the states", "program": "our DFT code", "known_error": "In our tests on 61 crystals, our DFT code and VASP agreed within 0.05 eV on a centre and 1 point on a share nine times in ten, but another choice of orbitals often changes a share by 10 to 60% of itself, and typically moves a centre by 0.1 eV, or by 0.3 for an early metal's d and 0.7 for a metal's p."}, "notes": ["Our DFT code projects the states on free atoms' orbitals, made orthogonal by Löwdin's method, and our own script averages over energy, so counts and shares are approximate.", "A shell's centre is the mean energy of the middle 80% of its filled states, over all its element's atoms, and its marks are the means around their 10% and 90% points. Its count includes its share of the bonds, so a formally empty shell has one too.", "Energies are from the Fermi level, and states are counted down to −12 eV, or −17 for Y 4d and Zr 4d. A shell may have gaps between its marks, so its centre is a mean and needn't be a level. Weight in a distant band can pull a mark far out, and the centre too.", "Densities of states are of both spins, and are converged to about 5%, except beside narrow peaks and in dips. Those at the Fermi level are averaged over about 0.1 eV, so beside a steep edge they take in its tail.", "The rest of the states lies in shells that aren't named, such as most elements' outer s, or in no orbital, as between the atoms. Most metals' empty p shells aren't projected on, so their neighbours' counts and shares take in part of that weight.", "The d shell of Y is wide enough to take in part of the neighbours' states, so its weight in the filled states and at the Fermi level can be too high.", "The remaining notes are on the crystal's structure and ground state.", "r²SCAN can give a metal moments that are too large, or that the real one lacks, and can choose the wrong order."], "structure": {"cell": {"a": 3.561, "c": 11.927}, "sites": [["Y", "1a", 0, 0, 0], ["Y", "2g", 0, 0, 0.3116], ["Zr", "1d", 0.5, 0.5, 0.5], ["Ag", "2h", 0.5, 0.5, 0.156]], "relaxed_in": "r²SCAN", "starting_structure": "a calculated one from the Alexandria database"}, "values": {"filled_shells": {"Y 4d": {"electrons_per_atom": 2.1, "centre_eV": -1.54, "lower_mark_eV": -4.6, "upper_mark_eV": -0.3}, "Zr 4d": {"electrons_per_atom": 3.1, "centre_eV": -0.92, "lower_mark_eV": -1.9, "upper_mark_eV": -0.3}, "Ag 4d": {"electrons_per_atom": 9.7, "centre_eV": -5.29, "lower_mark_eV": -5.6, "upper_mark_eV": -4.8}}, "states_at_the_fermi_level_per_eV_per_atom": 0.79, "mean_states_per_eV_per_atom_in_ranges_from_the_fermi_level": {"−1.5 to 0 eV": 0.87, "−0.3 to 0 eV": 0.73, "0 to 0.3 eV": 0.86, "0 to 1.5 eV": 0.96}, "shares_at_the_fermi_level_percent": {"Y 4d": 53, "Zr 4d": 23, "Ag 4d": 2, "the rest": 23}, "states_at_the_fermi_level_per_eV_per_atom_of_its_element": {"Y 4d": 0.83, "Zr 4d": 1.07, "Ag 4d": 0.052}}, "ground_state": {"method": "r²SCAN", "program": "our DFT code", "energy_above_hull_meV_per_atom": 61, "magnetic_order": "antiferromagnetic"}, "notes_on_the_results": {"notes": ["Within 1.5 eV of the Fermi level the density of states, per eV and atom and averaged over about 0.1 eV, is highest (1.63) at +0.55 eV. It stays above half of that from +0.03 to +0.88 eV. Within 1.5 eV of the Fermi level it is lowest (0.56) at −1.30 eV."]}, "run_times": {"this_property": ["Our DFT code, r²SCAN single point with density of states, 2 runs (12 atoms, 147 k-points, 1,014-point k-mesh for the density of states, spin-polarised): 36 to 40 s each on 16 vCPUs (AMD EPYC)."]}}